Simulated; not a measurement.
{"formula": "InAlO3", "space_group": "R-3", "property": "Seebeck coefficient against doping and temperature", "of": {"carriers": "holes"}, "method": {"name": "Boltzmann equation at a constant relaxation time, on HSE06's bands with spin–orbit coupling, as our own script fitted them to its levels and r²SCAN's", "program": "The DFT code and BoltzTraP2 26.3.1", "known_error": "In our only tests with gaps over 1 eV in r²SCAN, on three oxides and TiCoSb, whose gaps reach 2.2 eV, it fell short of all 14 measured coefficients, typically by a third."}, "notes": ["BoltzTraP2 interpolated the bands from 383 k-points that symmetry leaves distinct, and misses further points near the edges by about 3 meV.", "Each mass is that of one parabolic band with as many holes and the same conductivity or Seebeck coefficient.", "The values without an axis are for grains of all orientations side by side.", "While one sign of carrier conducts, the coefficient depends on how the relaxation time changes with energy, and not on its length. The second set of values has scattering in proportion to the density of states, which in doped crystals missed measurements by more, nearly always falling short, and sometimes had the wrong sign.", "Doping only moves the Fermi level in the static crystal's bands, which is crude at 10²¹ per cm³. Phonon drag and polarons are left out, and whether the crystal can be so doped or so heated isn't calculated.", "The remaining notes are on the crystal's structure and ground state.", "The gap in r²SCAN is typically 20 to 30% too narrow, by our tests."], "caution": "Some of these results are doubtful; see the notes after them.", "structure": {"cell": {"a": 5.095, "c": 14.016}, "sites": [["In", "6c", 0, 0, 0.1362], ["Al", "6c", 0, 0, 0.3457], ["O", "18f", 0.0175, 0.3839, 0.9243]], "relaxed_in": "r²SCAN", "starting_structure": "a calculated one from the Open Quantum Materials Database"}, "values": {"net_doping_per_cm3": [1e+18, 1e+19, 1e+20, 1e+21], "seebeck_coefficient_microvolt_per_K": {"300 K": [750, 552, 354, 166], "600 K": [839, 641, 443, 250], "900 K": [886, 688, 489, 293]}, "seebeck_coefficient_with_scattering_by_density_of_states_microvolt_per_K": {"300 K": [712, 514, 316, 128], "600 K": [793, 595, 397, 204], "900 K": [845, 647, 448, 254]}, "seebeck_coefficient_by_axis_microvolt_per_K": {"a": {"300 K": [737, 539, 342, 153], "600 K": [838, 640, 442, 252], "900 K": [892, 694, 496, 301]}, "c": {"300 K": [763, 565, 367, 179], "600 K": [840, 642, 444, 248], "900 K": [880, 681, 483, 286]}}, "conductivity_over_relaxation_time_1e18_per_ohm_m_s": {"300 K": [0.011, 0.11, 1.1, 9.9], "600 K": [0.0088, 0.088, 0.88, 8.5], "900 K": [0.0076, 0.076, 0.76, 7.4]}, "conductivity_over_relaxation_time_by_axis_1e18_per_ohm_m_s": {"a": {"300 K": [0.0085, 0.085, 0.84, 7.4], "600 K": [0.0065, 0.065, 0.64, 6.1], "900 K": [0.0057, 0.057, 0.56, 5.5]}, "c": {"300 K": [0.016, 0.16, 1.5, 15], "600 K": [0.014, 0.14, 1.4, 13], "900 K": [0.012, 0.12, 1.2, 11]}}, "fermi_level_below_the_valence_band_top_eV": {"300 K": [-0.17, -0.11, -0.05, 0.02], "600 K": [-0.39, -0.27, -0.15, -0.02], "900 K": [-0.63, -0.46, -0.28, -0.09]}, "conductivity_mass_in_electron_masses": {"300 K": [2.6, 2.6, 2.6, 2.8], "600 K": [3.2, 3.2, 3.2, 3.3], "900 K": [3.7, 3.7, 3.7, 3.8]}, "seebeck_mass_in_electron_masses": {"300 K": [7.3, 7.3, 7.3, 7.1], "600 K": [7.3, 7.3, 7.3, 7.3], "900 K": [7.0, 7.0, 7.0, 6.9]}, "highest_power_factor_over_relaxation_time_1e10_W_per_m_K2_s": {"300 K": 27, "600 K": 53, "900 K": 64}, "doping_at_that_power_factor_per_cm3": {"300 K": 1e+21, "600 K": 1e+21, "900 K": 1e+21}, "seebeck_coefficient_at_that_power_factor_microvolt_per_K": {"300 K": 166, "600 K": 250, "900 K": 293}, "gap_of_these_bands_eV": 4.33}, "ground_state": {"method": "r²SCAN", "program": "dft", "energy_above_hull_meV_per_atom": 60, "magnetic_order": "none"}, "notes_on_the_results": {"notes": ["The bands are r²SCAN's, corrected by a fit to HSE06's own levels at 52 k-points. Near the edges the fit misses a point that is left out of it by about 3 meV, on average.", "The bands have a gap of 4.33 eV, against a gap of 3.35 eV in r²SCAN with spin–orbit coupling.", "Within 0.3 eV of their top, the valence bands have maxima at a point near k = (0.26, −0.07, 0.05) (one valley), at the zone-boundary point k = (0, 0.5, 1) (3 valleys, 0.16 eV lower), at the zone-boundary point k = (0, 0, 1.5) (one valley, 0.16 eV lower) and at a point near k = (0.54, −0.46, 0.68) (6 valleys, 0.29 eV lower). Here k is in the reciprocal axes of the conventional cell. Valleys with a barrier of under 15 meV between them count as one.", "The highest power factor is sought among the dopings of 10¹⁷ to 10²¹ per cm³ that give the coefficient the carriers' own sign, and leave the Fermi level within 0.5 eV of the gap. At 300, 600 and 900 K it is still rising at one of those limits.", "The remaining notes are on the crystal's structure and ground state.", "Another structure of this formula, one from the Materials Project in space group P6_3/mmc, lies 28 meV per atom below the crystal."]}, "run_times": {"this_property": ["r²SCAN+SOC single point with band energies, 5 runs (10 atoms, 98 k-points): from 8 s (bands at 74 k-points) to 20 s (bands at 150 k-points) on 16 vCPUs (Intel Xeon), summing to 69 s.", "r²SCAN+SOC single point with band energies (10 atoms, 98 k-points, bands at 7 k-points): 11 s on 4 vCPUs (Intel Xeon).", "Gaussian-process model of a hybrid's correction to the bands, 3 runs: 2 to 4 s each on 4 vCPUs (Intel Xeon), summing to 9 s.", "HSE06+SOC single point with band energies, 2 runs (10 atoms, 4×4×4 k-mesh, light settings): 48 s (bands at 17 k-points) and 59 s (bands at 21 k-points) on 16 vCPUs (Intel Xeon).", "BoltzTraP2, band interpolation and Boltzmann transport (10 atoms, 10 bands, 383 irreducible k-points): 10 s on 4 vCPUs (Intel Xeon).", "BoltzTraP2, band interpolation and search for valleys (10 atoms, 10 bands, 383 irreducible k-points): 5 s on 4 vCPUs (Intel Xeon).", "Together these used 49 vCPU-minutes."]}}